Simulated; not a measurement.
{"formula": "LaAu2InAl", "space_group": "P4/nmm", "property": "relaxed structure and formation energy", "method": {"name": "r²SCAN", "program": "our DFT code", "known_error": "On alloys and other crystals with few anions or none in our tests, it missed measured formation enthalpies by 0.05 eV per atom and volumes by 1.5% on average. Its competing phases and elements may have used one too. Put on one zero, their energies agreed within 0.13 meV per atom in nine of ten, but about one magnetic run in fifty ended in another state."}, "notes": ["A learned potential took the relaxation's first steps, and DFT finished it. No distortion of lower symmetry was looked for, except any that an order of spins or orbitals brings, so the crystal may be unstable against one.", "The values with spin–orbit coupling rest on a further run, with no atom moved. All the others leave it out. In our tests on six compounds, our DFT code and VASP differed by 0.01 eV per atom on average in the coupling's effect on the formation energy.", "The hull is built from a list of measured and predicted phases of these elements, in the same method. Most of those were relaxed by a learned potential and then loosely by DFT, which in a few left the potential's cell as it was.", "In our tests the cohesive energies of 22 transition metals missed by 0.4 eV per atom on average, and a compound carries its elements' errors in proportion.", "The states at the Fermi level are averaged over about 0.1 eV.", "A label such as Au1 counts that element's sites, in the structure's order.", "Our list of phases has no other structure of this formula, so none was compared."], "structure": {"origin_choice": 2, "cell": {"a": 4.509, "c": 10.985}, "sites": [["La", "2c", 0.25, 0.25, 0.2377], ["Au", "2a", 0.75, 0.25, 0], ["Au", "2c", 0.25, 0.25, 0.6566], ["In", "2b", 0.75, 0.25, 0.5], ["Al", "2c", 0.25, 0.25, 0.883]], "relaxed_in": "r²SCAN", "before_relaxation": {"source": "a calculated one from the Open Quantum Materials Database", "space_group": "P4/nmm", "origin_choice": 2, "cell": {"a": 4.525, "c": 11.056}, "sites": [["La", "2c", 0.25, 0.25, 0.237], ["Au", "2a", 0.75, 0.25, 0], ["Au", "2c", 0.25, 0.25, 0.6579], ["In", "2b", 0.75, 0.25, 0.5], ["Al", "2c", 0.25, 0.25, 0.8826]]}}, "values": {"formation_energy_eV_per_atom": -0.785, "energy_above_hull_meV_per_atom": 0, "cohesive_energy_eV_per_atom": 4.14, "band_gap_eV": 0.0, "states_at_fermi_level_per_eV_per_atom": 0.58, "unenhanced_sommerfeld_coefficient_mJ_per_K2_per_mol_of_atoms": 1.37, "density_g_per_cm3": 10.03, "volume_Å3_per_atom": 22.33, "magnetic_order": "none", "formation_energy_with_spin_orbit_eV_per_atom": -0.812, "band_gap_with_spin_orbit_eV": 0.0, "states_at_fermi_level_with_spin_orbit_per_eV_per_atom": 0.57, "dimensions_of_bonding": 3, "is_polar": false, "nearest_neighbours_Å": {"Au–Al": 2.49, "Au–In": 2.84, "La–Au": 3.39}, "neighbours": {"La": "8 Au (4 at 3.39 and 4 at 3.45 Å), 4 Al at 3.45 Å and 4 In at 3.66 Å", "Au1": "4 Al at 2.60 Å, 4 Au at 3.19 Å and 4 La at 3.45 Å [distorted cuboctahedron]", "Au2": "1 Al at 2.49 Å, 4 In at 2.84 Å and 4 La at 3.39 Å", "In": "4 Au at 2.84 Å, 4 In at 3.19 Å and 4 La at 3.66 Å [distorted cuboctahedron]", "Al": "5 Au (1 at 2.49 and 4 at 2.60 Å) and 4 La at 3.45 Å"}, "lowest_mixture_of_other_formulas": [{"formula": "LaAu2Al2", "space_group": "P4/nmm", "share_of_atoms": 0.5, "formation_energy_eV_per_atom": -0.83, "structure_is_by_analogy": true}, {"formula": "LaAu2In2", "space_group": "I4/mmm", "share_of_atoms": 0.5, "formation_energy_eV_per_atom": -0.7, "structure_is_from": "Alexandria"}], "energy_above_that_mixture_meV_per_atom": -20}, "notes_on_the_results": {"notes": ["The formation energy is relative to double hcp La, fcc Au, tetragonal In and fcc Al.", "The relaxed crystal is itself among the listed phases, one from OQMD.", "No lower state came from starting with parallel or opposed spins."]}, "run_times": {"relaxation_and_ground_state": ["The learned potential PET-MAD, first guess at the structure, which DFT may not use (10 atoms): 14 s on 4 vCPUs (AMD EPYC).", "Our DFT code, r²SCAN single point, 9 runs: from 11 s (10 atoms, 75 k-points, spin-polarised) to 50 s (20 atoms, 72 k-points, spin-polarised, light settings) on 4 vCPUs, summing to 3.9 min.", "Our DFT code, r²SCAN single point, 2 runs (20 atoms, 72 k-points, spin-polarised, light settings): 21 to 23 s each on 16 vCPUs (AMD EPYC).", "Our DFT code, r²SCAN relaxation, 2 runs (10 atoms): 11 s (192 k-points, 5 steps) and 16 s (384 k-points, 4 steps) on 16 vCPUs (AMD EPYC).", "Our DFT code, r²SCAN single point with band energies (10 atoms, 196 k-points, bands at 121 k-points): 11 s on 16 vCPUs (AMD EPYC).", "Our DFT code, r²SCAN single point with density of states (10 atoms, 147 k-points, 1,176-point k-mesh for the density of states): 14 s on 16 vCPUs (AMD EPYC).", "Our DFT code, r²SCAN+SOC single point with density of states (10 atoms, 147 k-points, 1,176-point k-mesh for the density of states): 28 s on 16 vCPUs (AMD EPYC).", "Together these used 50 vCPU-minutes."]}}